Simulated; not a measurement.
{"formula": "Zr3Al", "space_group": "Pm-3m", "property": "relaxed structure and ground state", "method": {"name": "SCAN", "program": "VASP 6.6.1", "in_general": "The crystal is relaxed with density functional theory in VASP, a plane-wave PAW code, using SCAN, a meta-GGA functional, with spin. DFT starts from a learned potential's guess (PET-MAD or PET-OMat) where that lies near the starting structure, and from the starting structure too where the guess goes far. A few collinear magnetic orders are tried wherever a moment survives, and the relaxation keeps the starting symmetry unless such an order lowers it. All this is at 0 K, for perfectly ordered crystals, without zero-point energy, spin–orbit coupling, a Hubbard U or long-range dispersion forces. VASP gives the energies, forces and stresses, and our own optimiser moves the atoms and the cell, with the stress corrected for the finite cutoff."}, "structure": {"cell": {"a": 4.376}, "sites": [["Zr", "3c", 0, 0.5, 0.5], ["Al", "1a", 0, 0, 0]], "relaxed_in": "SCAN", "starting_structure": "a calculated one from the Materials Project", "before_relaxation": {"space_group": "Pm-3m", "cell": {"a": 4.377}, "sites": [["Zr", "3c", 0, 0.5, 0.5], ["Al", "1a", 0, 0, 0]]}}, "values": {"volume_Å3_per_atom": 20.94, "density_g_per_cm3": 5.96, "formation_energy_eV_per_atom": -0.31, "band_gap_eV": 0.0, "magnetic_order": "none"}, "notes_on_the_results": {"notes": ["Relaxed Zr₃Al: space group Pm-3m, 4 atoms in the primitive cell, 20.94 Å³ per atom, 5.96 g/cm³", "Neighbours: Zr has 8 Zr at 3.09 Å and 4 Al at 3.09 Å [cuboctahedron]. Al has 12 Zr at 3.09 Å [cuboctahedron].", "Formation energy: −0.310 eV per atom, from ω-Zr (space group P6/mmm; SCAN puts this form 15 meV per atom lower than hcp Zr) and fcc Al (space group Fm-3m).", "Magnetism: no moments. No lower state came from starting with parallel or opposed spins. The first, coarse run had moments, which died in the relaxation.", "Band gap (SCAN): none, so it is a metal. The density of states at the Fermi level, averaged over about 0.1 eV, is 0.67 per eV per atom."]}, "run_times": {"this_calculation": ["VASP, SCAN single point, 9 runs (light settings): from 29 s (4 atoms, 7×7×7 k-mesh) to 67 min (8 atoms, 216 k-points, spin-polarised) on 4 vCPUs, summing to 2.6 h.", "The learned potential PET-OMat, finite-difference Hessian to precondition DFT's relaxation, 3 runs (4 atoms): 9 s each on 4 vCPUs (AMD EPYC), summing to 27 s.", "VASP, SCAN relaxation, 3 runs (4 atoms, 3 steps): from 2.9 min (1,372 k-points) to 31 min (256 k-points, spin-polarised) on 4 vCPUs, summing to 39 min.", "VASP, SCAN single point with band energies (4 atoms, 9×9×9 k-mesh, bands at 68 k-points): 2.9 min on 4 vCPUs (AMD EPYC).", "Together these used 13 vCPU-hours."]}}